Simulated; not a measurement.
{"step": "TiCp2* + H* → Ti(Cp)* + CpH*", "abbreviations": {"CpH": "cyclopentadiene, C5H6", "Cp": "cyclopentadienyl, C5H5"}, "face": "C54-TiSi₂(111)", "about": "Part of a network of reactions for the thermal atomic layer deposition of TiSi2 on itself. The slab was cut from the crystal at rev-vdW-DF2's lattice (a = 4.805, b = 8.267, c = 8.541 Å), and is 6.9 Å thick, with its lowest 42% of atoms held and Si outermost. In rev-vdW-DF2 it had the lowest surface energy of 26 endings of 9 low-index faces that aren't polar, each in its smallest cell, at chemical potentials midway between those of the film's equilibria with its two neighbouring solids. In rev-vdW-DF2's tests of this slab with Cl, CO and an adatom, a finer k-mesh than the energies' moved an energy of adsorption by up to 0.01 eV (1.1%), a wider cell (where the site was the same) by 0.006 eV (0.5%), and more held layers by 0.04 eV (3.5%), where the percentages are of those energies' mean size. The film is taken to be this form of the crystal, though it may grow in another, or be amorphous.", "method": "Plane-wave PAW DFT in our DFT code. rev-vdW-DF2 made the structures and vibrations, from starts that learned potentials proposed, and r²SCAN+rVV10, optB88-vdW and RPBE are single points on those structures. optB88-vdW is close kin to rev-vdW-DF2, so their agreement shows little, and RPBE has no dispersion, so it binds large fragments too weakly. A star marks what is adsorbed. Each fragment is alone in its cell on a clean face, where a film that grows is crowded and rough. Energies are electronic, with no zero-point energy unless they say so. The slab is Ti32Si64, with its lowest 40 atoms held, in a cell of 1.82 nm² by 25 Å, with a dipole correction. Its k-mesh is 2×2 shifted for structures and 2×2 shifted for energies, which are extrapolated from a Gaussian smearing of 0.2 eV. Each energy had a search for lower electronic states. rev-vdW-DF2's also tested for a magnet, and the other methods have spin only where it found one. Wavenumbers are with the slab held still, so by the reduced mass the stretch of a bond to one of its atoms is too low, by up to about half where that atom is much the lighter. Reactants and products are each at their lowest found, and apart, from runs that aren't among those timed here. Atoms count as bonded within 1.22 times the sum of their covalent radii plus 0.1 Å, and hollows of different stacking aren't told apart.", "search": "The learned potential PET-MAD began 64 scans, and refined the lowest. Another learned potential climbed from 32 copies of the lowest tops. DFT tried 1 of the lowest paths, and a lower one may exist. Moves between sites and conformers are taken to be faster than the step. One calculator jumped between all these structures, which is the likely cause of any warning on its trajectory's energy.", "known_errors": ["Against 15 barriers of small molecules on Ru, Rh, Ir and NiAl, derived from measurements (three are those of functionals that match molecular beams, one of them RPBE), the mean absolute error was 0.41 eV (46% of the mean size) in rev-vdW-DF2, 0.50 (55%) in r²SCAN+rVV10, 0.35 (39%) in optB88-vdW and 0.16 (18%) in RPBE. On average rev-vdW-DF2 put the 7 from the gas 0.56 eV (77%) too low, the 5 splittings on the surface 0.29 eV (31%) too low and the 3 recombinations 0.28 eV (22%) too high. In rev-vdW-DF2, 29 differences between them of over 0.2 eV (0.87 on average) were 58% off, and 86% had the right sign. So rev-vdW-DF2 missed our pass mark (0.2 eV and 25%, with differences under 50% off and 85% right in sign). RPBE met it. Trends between faces are barely tested. No measured case had a halogen, a precursor or a large ligand, or was on Mo or a silicide.", "In all 26 whole reactions that were checked against tabulated enthalpies (of metal halides, carbonyls and RuO₄), all four methods put the way from the gaseous precursor to the film too far uphill, by a mean 1.6 to 1.9 eV a molecule (47% to 57% of the mean size). Their spread doesn't show this error, and how it's shared among the steps is unknown.", "A random 162 steps were searched again on PET-MAD alone, about three times as hard and from another seed. In rev-vdW-DF2 its top was over 0.1 eV lower (about 14% of a typical barrier) in 24, and that much higher in 11. Only 10 of the lower ones were converged saddles that lead to the products, and those were at most 0.5 eV lower.", "As a test of the program alone, VASP made r²SCAN+rVV10 single points on the same structures for 1099 steps of smaller fragments without spin. Its barriers differed from our DFT code's by a mean 0.004 eV (0.6% of their mean size), and by at most 0.03."], "outcome": "The top is a saddle that was converged on DFT's forces, with a negative curvature along its mode. DFT relaxations from its two sides gave the structures before and after it. Those could stop at 0.05 eV/Å, so either may be a shelf and no true minimum. It's the highest point of a path of several stages, not all of which DFT followed.", "top_above_the_reactants_eV": {"rev-vdW-DF2": 1.44, "r²SCAN+rVV10": 1.76, "optB88-vdW": 1.43, "RPBE": 1.81, "range": "0.38 eV, 24% of their mean size (0.33 eV without RPBE)"}, "reaction_energy_eV": {"rev-vdW-DF2": -0.64, "r²SCAN+rVV10": -0.42, "optB88-vdW": -0.6, "RPBE": -0.45, "range": "0.22 eV, 42% of their mean size (0.22 eV without RPBE)", "signs": "agree"}, "rates": {"about": "By transition-state theory, at kT/h over the highest in free energy of the top and the two sides, with no tunnelling, diffusion or count of equivalent paths. Where two fragments meet, a constant is per site, and is to be multiplied by both coverages. The adsorbate's atoms vibrate harmonically on a rigid slab, with imaginary modes and those under 50 cm⁻¹ raised to that, which understates the entropy of what is loosely bound.", "°C": [200, 300, 400], "forward": {"rev-vdW-DF2_zero_point_change_to_the_top_eV": 0.05, "rev-vdW-DF2_prefactor_over_the_top_at_300_°C_per_s": "8.8e+11", "log10_rate_constant_per_s": {"rev-vdW-DF2": [-4.0, -1.2, 0.7], "r²SCAN+rVV10": [-7.4, -4.0, -1.7], "optB88-vdW": [-3.9, -1.1, 0.9], "RPBE": [-7.9, -4.5, -2.0], "range": [4.0, 3.4, 2.9], "range_without_RPBE": [3.5, 2.9, 2.6]}}, "backward": {"rev-vdW-DF2_zero_point_change_to_the_top_eV": -0.04, "rev-vdW-DF2_prefactor_over_the_top_at_300_°C_per_s": "5.9e+12", "log10_rate_constant_per_s": {"rev-vdW-DF2": [-9.0, -5.2, -2.5], "r²SCAN+rVV10": [-10.1, -6.1, -3.2], "optB88-vdW": [-8.5, -4.7, -2.1], "RPBE": [-11.0, -6.8, -3.8], "range": [2.5, 2.1, 1.7], "range_without_RPBE": [1.6, 1.4, 1.1]}}}, "in_rev-vdW-DF2": {"apart": {"TiCp2*": "Ti to 1 Si", "H*": "H to 1 Si and 1 Ti", "Ti(Cp)*": "Ti to 4 Si and 1 Ti", "CpH*": "C to 1 Si (×2)"}, "along_the_path": {"before": {"eV_against_the_top_on_the_structures_mesh": -0.82, "parting_Ti1–C20_Å": 2.22, "forming_C12–H22_Å": 1.1, "bonded": "Ti to 2 Si and 1 Ti; C to 1 Si and 1 Ti; H to 1 Ti"}, "top": {"eV_against_the_top_on_the_structures_mesh": 0.0, "parting_Ti1–C20_Å": 2.51, "forming_C12–H22_Å": 1.1, "bonded": "Ti to 3 Si and 2 Ti; C to 1 Si"}, "after": {"eV_against_the_top_on_the_structures_mesh": -1.68, "parting_Ti1–C20_Å": 5.27, "forming_C12–H22_Å": 1.11, "bonded": "Ti to 4 Si and 1 Ti"}}, "at_the_top": {"bonds_to_the_slab_Å": {"Ti1–Si(s)": [2.66, 2.68, 2.96], "Ti1–Ti(s)": [3.2, 3.41], "C14–Si(s)": [2.07]}, "own_bonds_Å": {"Ti1–C2": 2.49, "Ti1–C4": 2.46, "C2–C4": 1.42, "Ti1–C6": 2.42, "C4–C6": 1.42, "Ti1–C8": 2.43, "C6–C8": 1.42, "Ti1–C10": 2.45, "C2–C10": 1.41, "C8–C10": 1.42, "C12–C14": 1.53, "C14–C16": 1.45, "C16–C18": 1.38, "Ti1–C20": 2.51, "C12–C20": 1.53, "C18–C20": 1.45}, "bader_charge_e": 0.2, "bader_charges_e": {"Ti1": 1.36, "C2": -0.15, "C4": -0.15, "C6": -0.16, "C8": -0.12, "C10": -0.14, "C12": 0.03, "C14": -0.43, "C16": -0.07, "C18": -0.1, "C20": -0.25}, "work_function_eV": {"clean": 4.68, "with_it": 4.13}, "d_band_centre_of_the_bonded_atoms_when_clean_eV": 1.08, "largest_move_of_a_slab_atom_Å": 0.53, "wavenumbers_cm-1": "66i 56 66 73 99 123 145 151 155 203 209 257 262 267 314 380 528 581 585 658 729 752 776 790 797 816 825 828 855 878 884 889 908 962 986 1002 1014 1021 1043 1051 1068 1101 1122 1130 1182 1245 1251 1277 1358 1366 1370 1399 1423 1432 1437 2856 2953 2979 3083 3091 3100 3114 3124 3132 3140 3171", "structure_Å": "Ti1 0.00 0.00 1.40; C2 0.51 -2.05 2.71; H3 0.17 -3.05 2.44; C4 1.75 -1.46 2.33; H5 2.53 -1.93 1.73; C6 1.85 -0.18 2.95; H7 2.68 0.51 2.86; C8 0.68 -0.01 3.73; H9 0.46 0.84 4.36; C10 -0.16 -1.14 3.55; H11 -1.14 -1.30 4.00; C12 -2.70 2.42 2.37; H13 -3.18 2.66 3.34; C14 -2.21 3.74 1.76; H15 -2.87 4.61 1.90; C16 -0.84 3.86 2.24; H17 -0.22 4.75 2.14; C18 -0.40 2.65 2.75; H19 0.61 2.52 3.13; C20 -1.43 1.63 2.66; H21 -1.55 0.92 3.48; H22 -3.46 1.90 1.77; Ti(s) 0.63 -0.11 -1.74; Ti(s) -2.27 0.99 -0.95; Si(s) -1.70 -1.31 -0.16; Si(s) -0.07 2.23 -0.09; Si(s) 0.32 -2.50 -0.16; Si(s) -2.09 3.53 -0.29"}}, "notes": ["Whatever has over nine atoms other than H is in a wider cell than the rest. Each energy is taken against its own cell's clean slab."], "run_times": ["a search for a fragment's poses with the learned potential PET-MAD (117 atoms): 695 s on 16 vCPUs (Intel Xeon).", "a search for a step's saddles with the learned potential PET-MAD (118 atoms): 5,318 s on 16 vCPUs (AMD EPYC).", "rev-vdW-DF2 search for a saddle and its ends in our DFT code, with the learned potential PET-MAD choosing the steps (118 atoms): 978 s on 16 vCPUs (AMD EPYC).", "rev-vdW-DF2 relaxation of a slab in our DFT code (96 atoms): 48 s on 16 vCPUs (AMD EPYC).", "rev-vdW-DF2 single point on a slab in our DFT code, with a search for lower electronic states, 3 runs (96 to 118 atoms): 31 to 262 s each on 16 vCPUs (AMD EPYC).", "r²SCAN+rVV10 single point on a slab in our DFT code, with a search for lower electronic states, 2 runs (96 to 118 atoms): 117 to 125 s each on 16 vCPUs (AMD EPYC).", "optB88-vdW single point on a slab in our DFT code, with a search for lower electronic states, 2 runs (96 to 118 atoms): 30 to 57 s each on 16 vCPUs (AMD EPYC).", "RPBE single point on a slab in our DFT code, with a search for lower electronic states, 2 runs (96 to 118 atoms): 22 to 26 s each on 16 vCPUs (AMD EPYC).", "searches for saddles and their ends with a learned potential, and not DFT (118 atoms): 32 s on one shared H100.", "rev-vdW-DF2 force constants of an adsorbate by finite differences in our DFT code, 4 runs (118 atoms): 542 to 1,413 s each on 16 vCPUs (AMD EPYC, Intel Xeon)."]}